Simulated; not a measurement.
{"formula": "Rb3AgCu2Cl8", "space_group": "C2/m", "property": "electric field gradients and quadrupole couplings", "method": {"name": "r²SCAN+U+rVV10 (U = 3 eV on Cu)", "program": "dft", "known_error": "In our tests on 74 crystals, none a known magnet or with a U, 83 quadrupole couplings lay typically 10% from the measured ones, but small ones can be far off, and in four salts with nearly degenerate d orbitals Fe's Mössbauer splittings were mostly 1.6 to 3 times too large."}, "notes": ["The gradients are for atoms at rest. Vzz is the tensor's principal value of largest size. A coupling is the size of eQVzz/h, for the isotope's tabulated quadrupole moment Q (Stone, IAEA, INDC(NDS)-0833, 2021). A site's number counts its element's sites in the structure's order.", "The gradients are those of the magnetic state, whose order, uneven filling of the orbitals or slight distortion can give a site a gradient or an asymmetry that the structure's symmetry forbids. Where it makes a site's atoms differ, the largest is given. An NQR line leaves out the hyperfine field of that order, which would split it.", "The remaining notes are on the crystal's structure and ground state.", "In our tests on five chlorides and bromides, the gap in r²SCAN with a U was up to 1.5 eV too narrow.", "r²SCAN+U+rVV10 can choose the wrong magnetic order, or give one to a crystal that really has none.", "Where Cu is beyond divalent, the gap and the moments can be false: r²SCAN with a U gave both to LaCuO₃, whose films are paramagnetic metals (Wang et al., arXiv:2504.07369, 2025)."], "caution": "The crystal's structure or ground state is in some doubt; see the notes after the results.", "values": {"sites": {"Rb1": {"Vzz_1e21_V_per_m2": 2.92, "asymmetry": 0.73, "isotope": "87Rb", "quadrupole_coupling_size_MHz": 9.43, "highest_NQR_line_MHz": 5.11}, "Rb2": {"Vzz_1e21_V_per_m2": -2.51, "asymmetry": 0.02, "isotope": "87Rb", "quadrupole_coupling_size_MHz": 8.12, "highest_NQR_line_MHz": 4.06}, "Ag": {"Vzz_1e21_V_per_m2": -4.76, "asymmetry": 0.41}, "Cu": {"Vzz_1e21_V_per_m2": -13.5, "asymmetry": 0.5, "Vzz_axis": "at 53° to its shortest bond (to Cl)", "isotope": "63Cu", "quadrupole_coupling_size_MHz": 72.1, "highest_NQR_line_MHz": 37.5}, "Cl1": {"Vzz_1e21_V_per_m2": 13.7, "asymmetry": 0.07, "isotope": "35Cl", "quadrupole_coupling_size_MHz": 27.0, "highest_NQR_line_MHz": 13.5}, "Cl2": {"Vzz_1e21_V_per_m2": 7.27, "asymmetry": 0.73, "isotope": "35Cl", "quadrupole_coupling_size_MHz": 14.4, "highest_NQR_line_MHz": 7.79}, "Cl3": {"Vzz_1e21_V_per_m2": 16.0, "asymmetry": 0.05, "isotope": "35Cl", "quadrupole_coupling_size_MHz": 31.6, "highest_NQR_line_MHz": 15.8}}}, "structure": {"cell": {"a": 12.15, "b": 7.015, "c": 9.048, "beta": 90.39}, "sites": [["Rb", "2a", 0, 0, 0], ["Rb", "4i", 0.3338, 0, 0.3817], ["Ag", "2c", 0, 0, 0.5], ["Cu", "4i", 0.3369, 0, 0.8084], ["Cl", "4i", 0.1634, 0, 0.6689], ["Cl", "4i", 0.292, 0, 0.0393], ["Cl", "8j", 0.0799, 0.2614, 0.3076]], "relaxed_in": "r²SCAN+U+rVV10 (U = 3 eV on Cu)", "starting_structure": "a calculated one from the Alexandria database"}, "ground_state": {"method": "r²SCAN+U+rVV10", "program": "dft", "energy_above_hull_meV_per_atom": 54, "magnetic_order": "antiferromagnetic"}, "notes_on_the_results": {"notes": ["By Löwdin's projections, Cu's d orbitals hold 9.50 electrons, and dxy + dx²−y² − (dxz + dyz)/2 − dz² is −0.39, with z along the axis of Vzz. These counts move charge from anions to cations, so they compare only between sites with like neighbours, and to about 0.03 electron. A positive imbalance makes Vzz more positive, but uneven p orbitals, which aren't counted, often outweigh it.", "The remaining notes are on the crystal's structure and ground state.", "The crystal's relaxation began in space group P-3m1 with 14 atoms in the primitive cell, and didn't keep that symmetry.", "The electrons with a U may settle in several states, and this is the lowest that a search found in this cell."]}, "run_times": {"this_property": ["r²SCAN+U+rVV10 single point with electric field gradients (28 atoms, 48 k-points, spin-polarised): 73 s on 16 vCPUs (AMD EPYC).", "r²SCAN+U+rVV10 single point (28 atoms, 48 k-points, spin-polarised): 2.8 min on 16 vCPUs (Intel Xeon).", "Together these used 64 vCPU-minutes."]}}